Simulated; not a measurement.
{"formula": "Ba2Cu5F14", "space_group": "C2/c", "property": "relaxed structure and formation energy", "method": {"name": "r²SCAN", "program": "dft", "known_error": "On oxides and halides in our tests, it missed measured formation enthalpies by 0.07 eV per atom and volumes by 1% on average. Its competing phases and elements may have used any of our builds. Put on one zero, their energies agreed within 0.13 meV per atom in nine of ten, but about one magnetic run in fifty ended in another state."}, "notes": ["A learned potential took the relaxation's first steps, and DFT finished it. No distortion of lower symmetry was looked for, except any that an order of spins or orbitals brings, so the crystal may be unstable against one.", "The hull is built from a list of measured and predicted phases of these elements, in the same method. Most of those were relaxed by a learned potential and then loosely by DFT, which in a few left the potential's cell as it was.", "In our tests the cohesive energies of 22 transition metals missed by 0.4 eV per atom on average, and a compound carries its elements' errors in proportion.", "A label such as Cu1 counts that element's sites, in the structure's order.", "The formation energy is relative to bcc Ba, fcc Cu and F₂ molecules.", "Our list of phases has no other structure of this formula, so none was compared.", "r²SCAN can choose the wrong magnetic order, or give one to a crystal that really has none."], "caution": "Some of these results are doubtful; see the notes after them.", "values": {"formation_energy_eV_per_atom": -2.528, "energy_above_hull_meV_per_atom": 0, "cohesive_energy_eV_per_atom": 4.23, "band_gap_eV": 1.19, "gap_is_direct": false, "least_direct_gap_eV": 1.21, "density_g_per_cm3": 5.14, "volume_Å3_per_atom": 13.19, "magnetic_order": "antiferromagnetic", "kind_of_order_is_decided_in_this_method": true, "net_moment_μB_per_formula_unit": 0.0, "dimensions_of_bonding": 3, "is_polar": false, "nearest_neighbours_Å": {"Cu–F": 1.86, "Ba–F": 2.64}, "neighbours": {"Ba": "9 F at 2.64 to 3.07 Å [2 more F at 3.26 to 3.31 Å]", "Cu1": "6 F (2 at 1.86, 2 at 2.08 and 2 at 2.12 Å) [CuF₆ octahedron, uneven bonds, angles 85 to 100°]", "Cu2": "6 F (4 at 1.89 to 1.92 and 2 at 2.33 to 2.51 Å) [CuF₆ octahedron, uneven bonds, angles 82 to 100°]", "Cu3": "6 F (4 at 1.87 to 1.93 and 2 at 2.30 to 2.41 Å) [CuF₆ octahedron, uneven bonds, angles 81 to 102°]", "F1, F4 and F5": "2 Cu at 1.86 to 2.08 Å (127 to 137° apart) and 1 Ba at 2.75 to 3.07 Å", "F2": "3 Cu (1 at 1.91, 1 at 2.12 and 1 at 2.51 Å, the nearest two 127° apart) and 1 Ba at 2.78 Å", "F3": "3 Cu (1 at 1.92, 1 at 2.30 and 1 at 2.33 Å) and 1 Ba at 2.83 Å", "F6": "2 Cu at 1.89 and 2.41 Å and 2 Ba at 2.64 and 2.71 Å", "F7": "1 Cu at 1.87 Å and 2 Ba at 2.66 and 2.78 Å"}, "shortest_distances_of_other_pairs_Å": {"Cu–Cu": 3.08, "Ba–Cu": 3.64}, "lowest_mixture_of_other_formulas": [{"formula": "Ba6Cu11F34", "space_group": "P-1", "share_of_atoms": 0.809, "formation_energy_eV_per_atom": -2.689, "structure_is_from": "the Materials Project"}, {"formula": "CuF2", "space_group": "P2_1/c", "share_of_atoms": 0.191, "formation_energy_eV_per_atom": -1.833, "structure_is_from": "the Materials Project"}], "energy_above_that_mixture_meV_per_atom": -2}, "measured": ["Measured at an unlisted temperature: a = 18.170 Å, b = 6.652 Å, c = 10.328 Å and β = 117.10° (Revue de Chimie Minerale 23, 352, 1986; COD 1000411). The relaxed volume is 0.3% smaller. In the measured cell, the relaxed fractional coordinates put every atom within 0.07 Å of its measured place.", "Measured: volume 13.23 Å³/atom (diffraction)."], "structure": {"cell": {"a": 18.123, "b": 6.637, "c": 10.358, "beta": 117.19}, "sites": [["Ba", "8f", 0.1628, 0.1165, 0.1299], ["Cu", "4e", 0, 0.1471, 0.25], ["Cu", "8f", 0.0353, 0.3592, 0.6399], ["Cu", "8f", 0.1751, 0.3808, 0.4921], ["F", "8f", 0.0314, 0.0742, 0.6412], ["F", "8f", 0.0364, 0.3526, 0.1327], ["F", "8f", 0.0769, 0.3711, 0.8883], ["F", "8f", 0.1094, 0.1482, 0.3955], ["F", "8f", 0.1409, 0.3407, 0.6408], ["F", "8f", 0.2223, 0.3654, 0.3633], ["F", "8f", 0.2506, 0.4211, 0.1059]], "relaxed_in": "r²SCAN", "before_relaxation": {"source": "a measured one from the Crystallography Open Database", "space_group": "C2/c", "cell": {"a": 18.17, "b": 6.652, "c": 10.328, "beta": 117.1}, "sites": [["Ba", "8f", 0.1641, 0.1148, 0.13], ["Cu", "4e", 0, 0.1456, 0.25], ["Cu", "8f", 0.0359, 0.3582, 0.6407], ["Cu", "8f", 0.1749, 0.382, 0.4914], ["F", "8f", 0.0325, 0.0711, 0.6433], ["F", "8f", 0.0346, 0.352, 0.1273], ["F", "8f", 0.0748, 0.3694, 0.8835], ["F", "8f", 0.1088, 0.1522, 0.397], ["F", "8f", 0.141, 0.3436, 0.643], ["F", "8f", 0.2238, 0.3565, 0.3644], ["F", "8f", 0.2495, 0.4178, 0.103]]}}, "notes_on_the_results": {"notes": ["Through its 9 F, Ba shares a face with 1 Cu, edges with 2 Ba and 5 Cu, and corners with 5 Cu. Through its 6 F, Cu1 shares edges with 2 Ba, and corners with 2 Ba and 8 Cu (Cu–F–Cu 121 to 137°). Through its 6 F, Cu2 shares edges with 2 Ba and 2 Cu, and corners with 2 Ba and 6 Cu (Cu–F–Cu 109 to 137°). Through its 6 F, Cu3 shares a face with 1 Ba, edges with 2 Ba and 1 Cu, and corners with 2 Ba and 4 Cu (Cu–F–Cu 109 to 132°).", "The relaxed crystal is itself among the listed phases, one from the Materials Project, and the Materials Project or the COD lists a sample in its space group.", "The band gap is indirect, from the zone-boundary point k = (0.5, 0.5, −0.5) to the zone-boundary point k = (1, 0, −0.5). The least direct gap lies at the zone-boundary point k = (0.5, 0.5, −0.5). Here k is in the reciprocal axes of the conventional cell.", "Without a U, the gap in r²SCAN of a compound with moments on an open d shell can be several times too narrow."]}, "run_times": {"relaxation_and_ground_state": ["The learned potential PET-MAD, first guess at the structure, which DFT may not use (42 atoms): 19 s on 4 vCPUs (AMD EPYC).", "r²SCAN single point, 90 runs: from 19 s (42 atoms, 36 k-points, light settings) to 1.8 min (42 atoms, 72 k-points, spin-polarised) on 16 vCPUs (AMD EPYC), summing to 67 min.", "r²SCAN relaxation, 4 runs (42 atoms, spin-polarised): from 45 s (36 k-points, 5 steps) to 2.0 min (24 k-points, 8 steps) on 16 vCPUs (AMD EPYC), summing to 4.8 min.", "r²SCAN single point with band energies, 2 runs (42 atoms, 72 k-points, spin-polarised): 2.4 min (bands at 63 k-points) and 2.7 min (bands at 37 k-points) on 16 vCPUs (AMD EPYC).", "Together these used 21 vCPU-hours."]}}